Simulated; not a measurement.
{"formula": "La5Ga2Te2", "space_group": "Cmce", "property": "relaxed structure and formation energy", "method": {"name": "r²SCAN+rVV10", "program": "dft", "known_error": "On compounds with a large volume per atom in our tests, it missed measured formation enthalpies by 0.06 eV per atom and volumes by 1.7% on average. Its competing phases and elements may have used any of our builds. Put on one zero, their energies agreed within 0.13 meV per atom in nine of ten, but about one magnetic run in fifty ended in another state."}, "notes": ["A learned potential took the relaxation's first steps, and DFT finished it. No distortion of lower symmetry was looked for, except any that an order of spins or orbitals brings, so the crystal may be unstable against one.", "The values with spin–orbit coupling rest on a further run, with no atom moved and the spins started along c. All the others leave it out.", "The hull is built from a list of measured and predicted phases of these elements, in the same method. Most of those were relaxed by a learned potential and then loosely by DFT, which in a few left the potential's cell as it was.", "The states at the Fermi level are averaged over about 0.1 eV.", "A label such as La1 counts that element's sites, in the structure's order.", "The formation energy is relative to double hcp La, α-Ga and trigonal Te.", "Our list of phases has no other structure of this formula, so none was compared.", "r²SCAN+rVV10 can give a metal moments that are too large, or that the real one lacks, and can choose the wrong order."], "structure": {"cell": {"a": 16.098, "b": 8.388, "c": 8.325}, "sites": [["La", "4a", 0, 0, 0], ["La", "16g", 0.1289, 0.1726, 0.3293], ["Ga", "8f", 0, 0.116, 0.6165], ["Te", "8d", 0.2054, 0, 0]], "relaxed_in": "r²SCAN+rVV10", "before_relaxation": {"source": "a calculated one from the Alexandria database", "space_group": "Cmce", "cell": {"a": 16.204, "b": 8.341, "c": 8.344}, "sites": [["La", "4a", 0, 0, 0], ["La", "16g", 0.1329, 0.1721, 0.3311], ["Ga", "8f", 0, 0.1196, 0.6156], ["Te", "8d", 0.2024, 0, 0]]}}, "values": {"formation_energy_eV_per_atom": -1.141, "energy_above_hull_meV_per_atom": 19, "cohesive_energy_eV_per_atom": 4.72, "band_gap_eV": 0.0, "states_at_fermi_level_per_eV_per_atom": 0.56, "unenhanced_sommerfeld_coefficient_mJ_per_K2_per_mol_of_atoms": 1.33, "density_g_per_cm3": 6.44, "volume_Å3_per_atom": 31.23, "magnetic_order": "ferromagnetic", "kind_of_order_is_decided_in_this_method": true, "net_moment_μB_per_formula_unit": 2.96, "formation_energy_with_spin_orbit_eV_per_atom": -1.139, "band_gap_with_spin_orbit_eV": 0.0, "states_at_fermi_level_with_spin_orbit_per_eV_per_atom": 0.57, "dimensions_of_bonding": 3, "is_polar": false, "nearest_neighbours_Å": {"Ga–Ga": 2.75, "La–Ga": 3.2, "La–Te": 3.31}, "neighbours": {"La1": "2 Te at 3.31 Å, 4 Ga (2 at 3.34 and 2 at 3.36 Å) and 8 La (4 at 3.72 and 4 at 3.73 Å)", "La2": "3 Ga (1 at 3.20, 1 at 3.22 and 1 at 3.25 Å), 3 Te (1 at 3.33, 1 at 3.34 and 1 at 3.35 Å) and 5 La at 3.72 to 4.15 Å", "Ga": "1 Ga at 2.75 Å and 8 La at 3.20 to 3.36 Å", "Te": "7 La at 3.31 to 3.35 Å"}, "lowest_mixture_of_other_formulas": [{"formula": "La6GaTe5", "space_group": "C2/m", "share_of_atoms": 0.533, "formation_energy_eV_per_atom": -1.68, "structure_is_from": "Alexandria"}, {"formula": "La3Ga2", "space_group": "C2/c", "share_of_atoms": 0.407, "formation_energy_eV_per_atom": -0.59, "structure_is_by_analogy": true}, {"formula": "La3Ga", "space_group": "P2_1/c", "share_of_atoms": 0.059, "formation_energy_eV_per_atom": -0.387, "structure_is_from": "our own calculations"}], "energy_above_that_mixture_meV_per_atom": 19}, "notes_on_the_results": {"notes": ["Through its 2 Te, La1 shares corners with 12 La (La–Te–La 68 to 143°). Through its 3 Te, La2 shares edges with 2 La, and corners with 14 La (La–Te–La 68 to 146°). That count leaves out Ga.", "The relaxed crystal is itself among the listed phases, one from Alexandria."]}, "run_times": {"relaxation_and_ground_state": ["The learned potential PET-MAD, first guess at the structure, which DFT may not use (18 atoms): 10 s on 4 vCPUs (Intel Xeon).", "r²SCAN+rVV10 single point (18 atoms, 16 k-points, spin-polarised): 40 s on 4 vCPUs (AMD EPYC).", "r²SCAN+rVV10 single point, 84 runs: from 13 s (18 atoms, 72 k-points, light settings) to 3.8 min (18 atoms, 72 k-points, spin-polarised, light settings) on 16 vCPUs (AMD EPYC), summing to 99 min.", "r²SCAN+rVV10 relaxation, 2 runs (90 k-points, spin-polarised, 4 steps): 58 s (18 atoms) and 1.9 min (36 atoms) on 16 vCPUs (AMD EPYC).", "r²SCAN+rVV10 single point with band energies (18 atoms, 180 k-points, bands at 81 k-points, spin-polarised): 85 s on 16 vCPUs (AMD EPYC).", "r²SCAN+rVV10 single point with density of states (18 atoms, 36 k-points, 288-point k-mesh for the density of states, spin-polarised): 44 s on 16 vCPUs (AMD EPYC).", "r²SCAN+rVV10+SOC single point with density of states (18 atoms, 36 k-points, 288-point k-mesh for the density of states): 2.6 min on 16 vCPUs (AMD EPYC).", "Together these used 29 vCPU-hours."]}}